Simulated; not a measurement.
{"formula": "K2MnInCl6", "space_group": "P-1", "property": "magnetic ground state among collinear orders", "method": {"name": "r²SCAN+U+rVV10 (U = 1.7 eV on Mn)", "program": "dft", "known_error": "On oxides and halides with a U in our tests, it told rightly whether a magnet has a net moment or is an antiferromagnet in 158 of 184, missed measured ordered moments by 0.3 μB on average, and gave an order to 10 of 11 that really have none. Its competing phases and elements may have used any of our builds. Put on one zero, their energies agreed within 0.13 meV per atom in nine of ten, but about one magnetic run in fifty ended in another state."}, "notes": ["The moments are spins alone, and a site's is that within a sphere whose radius is about 0.4 of its atom's shortest bond.", "A label such as Cl1 counts that element's sites, in the structure's order.", "In our tests on five chlorides and bromides, the gap in r²SCAN with a U was up to 1.5 eV too narrow."], "caution": "Some of these results are doubtful; see the notes after them.", "structure": {"cell": {"a": 6.83, "b": 7.071, "c": 13.01, "alpha": 75.59, "beta": 78.4, "gamma": 64.16}, "sites": [["K", "2i", 0.0901, 0.1451, 0.6321], ["K", "2i", 0.3648, 0.3616, 0.871], ["Mn", "2i", 0.2661, 0.2486, 0.2474], ["In", "1a", 0, 0, 0], ["In", "1h", 0.5, 0.5, 0.5], ["Cl", "2i", 0.0207, 0.6373, 0.6083], ["Cl", "2i", 0.0609, 0.2286, 0.1072], ["Cl", "2i", 0.1031, 0.6783, 0.1515], ["Cl", "2i", 0.3888, 0.8706, 0.3183], ["Cl", "2i", 0.3911, 0.8715, 0.9265], ["Cl", "2i", 0.4586, 0.7001, 0.6894]], "relaxed_in": "r²SCAN+U+rVV10 (U = 1.7 eV on Mn)", "starting_structure": "a calculated one from the Alexandria database"}, "values": {"magnetic_order": "antiferromagnetic", "kind_of_order_is_decided_in_this_method": false, "net_moment_μB_per_formula_unit": 0.0, "site_moments_μB": {"Mn": [4.38, -4.38], "Cl1": [0.03, -0.03], "Cl4": [0.03, -0.03]}, "list_of_orders_from_another_structure_or_filling": [{"order": "parallel spins", "energy_meV_per_magnetic_atom": 0}, {"order": "spins opposed in 2/3 of the Mn–Mn pairs at 7.14 Å", "energy_meV_per_magnetic_atom": 38}, {"order": "the ground state's order (spins opposed in 1/6 of the Mn–Mn pairs at 7.14 Å)", "energy_meV_per_magnetic_atom": 39}, {"order": "spins opposed in all of the Mn–Mn pairs at 7.14 Å", "energy_meV_per_magnetic_atom": 72}]}, "ground_state": {"method": "r²SCAN+U+rVV10", "program": "dft", "energy_above_hull_meV_per_atom": 66}, "notes_on_the_results": {"notes": ["The lowest orders lie so close that the rougher and the final runs rank them differently, so the kind of order isn't decided.", "By their coarse meshes of k-points, the list's energies can be several meV off.", "The runs in the list of orders had another structure, spin state or filling of the orbitals than the ground state, so their energies don't measure the coupling of its spins.", "The crystal's relaxation began in space group R-3 with 10 atoms in the primitive cell, and didn't keep that symmetry.", "Spins are parallel out to 7.28 Å, and opposed in all of the Mn–Mn pairs at 7.35 Å and in 1/3 at 7.39 Å. The spins form (001) layers 6.3 Å apart, two up and two down. With its spins parallel, the net moment is 5.00 μB per formula unit, which counts the spin outside the spheres too.", "This is the lowest state found from seven collinear starts. The list's distances and energies, per Mn, are from rougher runs with fewer k-points, on the structure to which parallel spins first relaxed. With the two compared states relaxed and with the full k-points, this state lies 1.6 meV per Mn below parallel spins. The list leaves out further states, from +78 up. In the list, the states at 0, +39 and +72 are metals.", "This order ends lower than in the list, after a relaxation that strains the crystal by up to 6.6% and shifts atoms by up to 0.83 Å.", "Parallel spins gain 277 meV per Mn on leaving the crystal's symmetry, under which the electrons share a degenerate level's orbitals equally. That comes from filling some of those orbitals rather than others, together with the distortion, and mostly from the filling if the atoms hardly move. The comparison of the orders allows for it."]}}